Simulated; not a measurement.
{"formula": "CaNiCuGa", "space_group": "R3m", "property": "electric field gradients and quadrupole couplings", "method": {"name": "r²SCAN", "program": "our DFT code", "known_error": "In our tests on 74 crystals, 83 quadrupole couplings of various elements lay typically 10% from the measured ones, and within 25% four times in five, though small ones can be far off."}, "notes": ["The gradients are for atoms at rest. Vzz is the tensor's principal value of largest size. A coupling is the size of eQVzz/h, for the isotope's tabulated quadrupole moment Q (Stone, IAEA, INDC(NDS)-0833, 2021).", "The gradient at Ni is less sure than the known error says. In our repeats of gradients over 0.3 × 10²¹ V/m² that passed our other checks, our DFT code's and VASP's sizes differed by over a quarter at 17 of 48 sites of Ni and 12 of 44 of Ir, against 4% of all others."], "caution": "Some of these results are doubtful; see the notes after them.", "structure": {"cell": {"a": 4.147, "c": 14.772}, "sites": [["Ca", "3a", 0, 0, 0], ["Ni", "3a", 0, 0, 0.1884], ["Cu", "3a", 0, 0, 0.8094], ["Ga", "3a", 0, 0, 0.5088]], "relaxed_in": "r²SCAN", "starting_structure": "a calculated one from the Alexandria database"}, "values": {"sites": {"Ca": {"Vzz_1e21_V_per_m2": -3.62, "asymmetry": 0.0, "isotope": "43Ca", "quadrupole_coupling_size_MHz": 3.57, "highest_NQR_line_MHz": 0.765}, "Ni": {"Vzz_1e21_V_per_m2": 4.12, "asymmetry": 0.0, "isotope": "61Ni", "quadrupole_coupling_size_MHz": 16.2, "highest_NQR_line_MHz": 8.08}, "Cu": {"Vzz_1e21_V_per_m2": 6.9, "asymmetry": 0.0, "Vzz_axis": "along c", "isotope": "63Cu", "quadrupole_coupling_size_MHz": 36.7, "highest_NQR_line_MHz": 18.3}, "Ga": {"Vzz_1e21_V_per_m2": 12.8, "asymmetry": 0.0, "isotope": "69Ga", "quadrupole_coupling_size_MHz": 53.1, "highest_NQR_line_MHz": 26.5}}}, "ground_state": {"method": "r²SCAN", "program": "our DFT code", "energy_above_hull_meV_per_atom": 48, "magnetic_order": "none"}, "notes_on_the_results": {"notes": ["By Löwdin's projections, Cu's d orbitals hold 9.73 electrons, and dxy + dx²−y² − (dxz + dyz)/2 − dz² is −0.05, with z along the axis of Vzz. These counts move charge from anions to cations, so they compare only between sites with like neighbours, and to about 0.03 electron. A positive imbalance makes Vzz more positive, but uneven p orbitals, which aren't counted, often outweigh it.", "At Ca, Ni and Ga, a coarser mesh of k-points may change the gradient by up to a quarter, or by 0.04 × 10²¹ V/m² where it is small."]}, "run_times": {"this_property": ["Our DFT code, r²SCAN single point with electric field gradients (4 atoms, 15,680 k-points): 38 s on 16 vCPUs (AMD EPYC).", "Our DFT code, r²SCAN single point with electric field gradients (4 atoms, 5,600 k-points): 48 s on 4 vCPUs (AMD EPYC).", "Our DFT code, r²SCAN single point (4 atoms, 3,584 k-points): 50 s on 4 vCPUs (AMD EPYC).", "Together these used 17 vCPU-minutes."]}}